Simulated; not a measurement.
{"material": "amorphous Hf₆₅Si₁₉Ba₁₆ oxide", "family": "amorphous high-κ oxides", "design": {"base": "Hf", "second": "Ba", "second_percent": 16, "third": "Si", "third_percent": 19, "fourth": null, "fourth_percent": 0, "nitrogen": 0}, "nominal_atomic_percent": {"Ba": 5.63, "Hf": 22.89, "O": 64.79, "Si": 6.69}, "method": "One cell of this glass, which learned potentials quenched from the melt and DFT then relaxed. One cell's values scatter about the glass's. Springs kept the hot anions from pairing. So fast a quench leaves more disorder than a real glass has, and the composition may really crystallise or unmix. VASP then calculated the cells in r²SCAN+rVV10 at one k-point, without spin. A cell counts as relaxed if no force is over 0.15 eV/Å. A learned potential proposes how the ions follow a strain or a field, and directions in which it slides are pinned. That can leave one cell's modulus a fifth too high. The moduli are Voigt's averages, an upper bound. Neighbours are counted within 1.32 times the cation's usual distance to its three nearest anions, and their means are over the cations. The mean bond length averages each kind of bond's median. The formation energy is from the elements' crystals and molecules, whose runs had their own cutoff and k-meshes, with no correction. The electrons' responses are plain r²SCAN's. The spectrum is of independent electrons on a finer mesh, with the empty bands raised by HSE06's shift. Tauc's line is fitted where α is 30,000 to 200,000 per cm, and no gap is given where it ends well below the cells' lowest transitions. The index is at 633 nm, from ε∞ in a finite field, with that spectrum's dispersion.", "check_against_measurements": {"summary": "Against measurements on dense films and bulk glasses of oxides and oxynitrides, this method's mean error, and its root-mean-square error in a change, were: density 1% low and 5% (45 cases); Young's modulus 18% low and 21% (29 cases); index 1% high and 3% (34 cases); dielectric constant κ 3% low and 37% (76 cases); Tauc gap 13% low and 23% (31 cases, and 1 with no value). Over amorphous materials of all sorts, they were 1% high and 2% for 50 bond lengths, and 1% high and 13% for 53 coordination numbers. No formation energy or thermal conductivity was compared.", "properties": {"density": {"bar": "met", "least_change_taken_as_resolved": "12%"}, "Young's modulus": {"bar": "missed, with an error in a change of 21% (23% among films), against a bar of 11% and 64% for predicting no change", "least_change_taken_as_resolved": "26%"}, "refractive index": {"bar": "missed, with an error in a change of 4.1% among films, against a bar of 3.5% and 19% for predicting no change", "least_change_taken_as_resolved": "7%"}, "dielectric constant κ": {"bar": "missed, with an error in a change of 37% (45% among films), against a bar of 15% and 90% for predicting no change", "least_change_taken_as_resolved": "57%"}, "Tauc gap": {"bar": "missed, with an error in a change of 23%, against a bar of 9% and 39% for predicting no change", "least_change_taken_as_resolved": "26%"}, "mean bond length": {"bar": "missed, with an error in a change of 2.7% among films, against a bar of 2% and 22% for predicting no change", "least_change_taken_as_resolved": "4%"}, "mean coordination number": {"bar": "missed, with an error in a change of 13% (15% among films), against a bar of 10% and 69% for predicting no change", "least_change_taken_as_resolved": "17%"}}}, "atoms_in_the_cell": {"Ba": 5, "Hf": 23, "O": 65, "Si": 7}, "density_g_per_cm3": 7.553, "youngs_modulus_gpa": 99.037, "mean_coordination": 5.943, "mean_bond_length_angstrom": 2.16, "formation_energy_ev_per_atom": -3.543, "static_dielectric_constant": 14.507, "refractive_index": 1.942, "tauc_gap_ev": 5.799, "bulk_modulus_gpa": 97.968, "shear_modulus_gpa": 37.19, "electronic_dielectric_constant": 3.68, "hse06_gap_between_levels_at_gamma_ev": 5.575, "failures": [], "structure_from_the_learned_potential": {"cubic_cell_side_angstrom": 10.986, "positions_angstrom": {"Ba": [[6.509, 1.96, 5.542], [10.243, 3.82, 7.212], [7.851, 9.569, 3.517], [6.235, 6.558, 2.061], [4.36, 8.615, 6.119]], "Hf": [[2.166, 6.106, 8.309], [1.209, 3.158, 10.437], [2.198, 5.504, 1.899], [5.112, 8.274, 9.592], [2.832, 2.35, 5.565], [7.112, 5.826, 8.949], [7.471, 6.441, 5.783], [9.359, 1.586, 10.411], [1.676, 5.878, 5.126], [6.154, 0.028, 0.603], [3.623, 0.014, 3.259], [0.652, 7.712, 0.101], [8.638, 8.982, 10.66], [0.299, 10.645, 1.341], [9.678, 10.84, 7.356], [9.742, 4.864, 3.47], [10.238, 7.71, 7.846], [9.828, 1.554, 3.785], [2.957, 0.077, 10.362], [9.414, 5.284, 0.19], [0.422, 9.8, 4.802], [4.728, 2.555, 9.051], [4.917, 4.785, 6.728]], "O": [[6.173, 3.249, 2.666], [7.366, 10.684, 9.769], [3.541, 7.593, 8.685], [3.846, 8.941, 3.534], [2.035, 10.094, 5.998], [0.187, 1.642, 2.163], [0.425, 1.249, 10.509], [7.144, 7.751, 9.81], [2.831, 5.637, 10.862], [9.334, 1.531, 8.446], [1.859, 1.514, 3.897], [7.439, 4.495, 0.626], [4.166, 0.715, 4.998], [0.64, 6.376, 6.843], [10.271, 10.458, 3.245], [9.87, 3.277, 4.769], [10.152, 3.377, 10.901], [5.996, 1.249, 8.129], [4.82, 1.017, 10.486], [10.294, 8.758, 1.097], [1.66, 3.965, 5.631], [2.967, 6.543, 3.631], [2.345, 0.674, 1.4], [5.674, 9.532, 8.139], [0.901, 7.509, 9.091], [9.211, 6.012, 4.93], [6.15, 4.106, 8.305], [3.267, 6.056, 6.435], [8.908, 6.031, 2.049], [9.419, 10.877, 0.429], [4.507, 9.607, 10.921], [4.327, 3.709, 4.593], [4.203, 2.888, 7.025], [7.451, 1.81, 0.664], [9.669, 7.158, 10.277], [1.519, 9.651, 10.961], [7.159, 9.249, 1.062], [3.794, 4.825, 8.692], [3.681, 2.256, 2.551], [1.782, 1.517, 7.002], [0.514, 10.484, 8.101], [5.96, 6.554, 7.335], [4.818, 3.686, 10.732], [8.567, 6.662, 7.536], [6.586, 4.708, 5.555], [7.666, 10.697, 6.959], [10.148, 8.927, 6.194], [8.017, 0.993, 3.846], [8.733, 4.836, 9.315], [0.732, 5.201, 3.363], [2.755, 2.102, 9.677], [3.089, 10.622, 8.423], [1.078, 4.464, 8.952], [2.025, 7.585, 1.702], [1.694, 9.8, 3.009], [6.567, 7.652, 4.593], [4.149, 4.844, 2.156], [1.211, 7.914, 4.452], [9.371, 9.294, 8.755], [5.375, 6.241, 10.351], [8.819, 3.242, 2.448], [0.421, 5.721, 0.687], [10.385, 0.549, 5.588], [5.41, 0.04, 2.415], [1.792, 3.433, 1.423]], "Si": [[1.872, 10.94, 7.402], [2.394, 8.179, 3.231], [6.687, 10.794, 8.261], [4.585, 3.53, 2.978], [1.881, 2.018, 2.301], [7.422, 3.189, 1.582], [4.232, 5.088, 10.271]]}}, "structure_relaxed_by_dft": {"cubic_cell_side_angstrom": 10.985, "positions_angstrom": {"Ba": [[6.507, 1.968, 5.55], [10.285, 3.773, 7.21], [7.834, 9.57, 3.521], [6.226, 6.586, 2.057], [4.343, 8.61, 6.132]], "Hf": [[2.172, 6.106, 8.302], [1.217, 3.177, 10.448], [2.184, 5.503, 1.913], [5.117, 8.262, 9.605], [2.84, 2.353, 5.568], [7.113, 5.81, 8.96], [7.467, 6.445, 5.8], [9.37, 1.586, 10.407], [1.666, 5.886, 5.131], [6.152, 0.027, 0.598], [3.618, 0.018, 3.259], [0.666, 7.724, 0.096], [8.643, 8.981, 10.655], [0.295, 10.644, 1.335], [9.68, 10.823, 7.348], [9.731, 4.866, 3.468], [10.234, 7.692, 7.861], [9.814, 1.553, 3.773], [2.956, 0.08, 10.361], [9.435, 5.286, 0.173], [0.411, 9.802, 4.794], [4.726, 2.553, 9.046], [4.919, 4.788, 6.734]], "O": [[6.178, 3.268, 2.644], [7.365, 10.682, 9.768], [3.544, 7.584, 8.697], [3.839, 8.945, 3.54], [2.027, 10.101, 5.988], [0.189, 1.645, 2.158], [0.433, 1.25, 10.512], [7.148, 7.729, 9.833], [2.811, 5.61, 10.869], [9.346, 1.519, 8.441], [1.861, 1.508, 3.899], [7.442, 4.512, 0.589], [4.175, 0.721, 5.002], [0.628, 6.376, 6.84], [10.256, 10.466, 3.236], [9.85, 3.278, 4.766], [10.166, 3.38, 10.89], [5.989, 1.245, 8.116], [4.822, 1.011, 10.471], [10.297, 8.754, 1.096], [1.66, 3.965, 5.63], [2.964, 6.548, 3.637], [2.351, 0.673, 1.396], [5.677, 9.514, 8.148], [0.908, 7.5, 9.086], [9.203, 6.029, 4.918], [6.149, 4.091, 8.313], [3.262, 6.051, 6.432], [8.911, 6.026, 2.036], [9.417, 10.874, 0.423], [4.509, 9.609, 10.921], [4.334, 3.703, 4.592], [4.194, 2.894, 7.029], [7.451, 1.814, 0.648], [9.685, 7.162, 10.261], [1.522, 9.645, 10.959], [7.161, 9.254, 1.065], [3.8, 4.825, 8.696], [3.683, 2.251, 2.555], [1.777, 1.524, 6.999], [0.518, 10.477, 8.103], [5.955, 6.542, 7.352], [4.818, 3.674, 10.74], [8.554, 6.666, 7.544], [6.596, 4.705, 5.563], [7.669, 10.687, 6.956], [10.158, 8.926, 6.204], [7.997, 0.994, 3.842], [8.761, 4.839, 9.291], [0.726, 5.195, 3.374], [2.752, 2.104, 9.69], [3.096, 10.631, 8.416], [1.093, 4.464, 8.947], [2.024, 7.584, 1.701], [1.684, 9.8, 3.0], [6.547, 7.659, 4.615], [4.138, 4.849, 2.159], [1.199, 7.915, 4.448], [9.374, 9.293, 8.758], [5.359, 6.239, 10.366], [8.815, 3.247, 2.424], [0.425, 5.718, 0.688], [10.379, 0.554, 5.578], [5.401, 0.04, 2.408], [1.794, 3.438, 1.438]], "Si": [[1.873, 10.943, 7.398], [2.388, 8.181, 3.232], [6.682, 10.786, 8.257], [4.588, 3.532, 2.973], [1.885, 2.018, 2.301], [7.418, 3.203, 1.552], [4.225, 5.077, 10.284]]}}, "run_times": ["melt and quench on the learned potential PET-MAD-S 1.6 (with VASP's single points, to correct its pressure), 6 runs (99 to 102 atoms): 6,385 to 8,451 s each on 4 vCPUs (AMD EPYC).", "r²SCAN+rVV10 relaxation in VASP, 6 runs (99 to 102 atoms): 330 to 968 s each on 16 vCPUs (AMD EPYC, Intel Xeon).", "r²SCAN response to a field in VASP, 4 runs (99 to 102 atoms): 1,088 to 2,795 s each on 16 vCPUs (AMD EPYC, Intel Xeon).", "r²SCAN+rVV10 force constants in VASP, 4 runs (99 to 102 atoms): 605 to 916 s each on 16 vCPUs (AMD EPYC, Intel Xeon).", "r²SCAN+rVV10 elastic constants in VASP, 6 runs (99 to 102 atoms): 992 to 1,890 s each on 16 vCPUs (AMD EPYC, Intel Xeon).", "HSE06 levels in VASP, 4 runs (99 to 102 atoms): 275 to 429 s each on 16 vCPUs (AMD EPYC, Intel Xeon).", "r²SCAN optical spectrum in VASP, 4 runs (99 to 102 atoms): 798 to 1,214 s each on 16 vCPUs (AMD EPYC)."]}